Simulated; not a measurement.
{"formula": "CsNdTa2O7", "space_group": "P4/mmm", "property": "Seebeck coefficient against doping and temperature", "of": {"carriers": "holes"}, "method": {"name": "Boltzmann equation at a constant relaxation time, on r²SCAN's bands with spin–orbit coupling", "program": "VASP 6.6.1 and BoltzTraP2 26.3.1", "known_error": "In our only tests with gaps over 1 eV in r²SCAN, on three oxides and TiCoSb, whose gaps reach 2.2 eV, it fell short of all 14 measured coefficients, typically by a third."}, "notes": ["The bands are VASP's, with its own PAW files, since our DFT code can't give spin–orbit coupling with the PAW files that we made to hold 4f in the core. So their gap without the coupling can differ from the ground state's.", "BoltzTraP2 interpolated the bands from 173 k-points that symmetry leaves distinct, and misses further points near the edges by about 1 meV.", "Each mass is that of one parabolic band with as many holes and the same conductivity or Seebeck coefficient.", "While one sign of carrier conducts, the coefficient depends on how the relaxation time changes with energy, and not on its length. The second set of values has scattering in proportion to the density of states, which in doped crystals missed measurements by more, nearly always falling short, and sometimes had the wrong sign.", "Doping only moves the Fermi level in the static crystal's bands, which is crude at 10²¹ per cm³. Phonon drag and polarons are left out, and whether the crystal can be so doped or so heated isn't calculated.", "The remaining notes are on the crystal's structure and ground state.", "Nd is calculated as trivalent, with its 4f electrons held in the core, so their moment and levels are left out. Its PAW file is pslibrary's, regenerated with an added f projector that was set by agreement with VASP.", "The gap in r²SCAN is usually too narrow, but the 4f levels that are left out, above all Pr's and Tb's, can really lie inside a wide gap, and make the real one narrower still.", "The ground state's values with spin–orbit coupling are our DFT code's without it, plus the changes that VASP finds in r²SCAN, since our DFT code can't add it with our PAW files that hold 4f electrons in the core."], "caution": "Some of these results are doubtful; see the notes after them.", "structure": {"cell": {"a": 3.882, "c": 11.376}, "sites": [["Cs", "1a", 0, 0, 0], ["Nd", "1b", 0, 0, 0.5], ["Ta", "2h", 0.5, 0.5, 0.3036], ["O", "1d", 0.5, 0.5, 0.5], ["O", "2h", 0.5, 0.5, 0.1467], ["O", "4i", 0, 0.5, 0.3417]], "relaxed_in": "r²SCAN", "starting_structure": "a calculated one from the Open Quantum Materials Database"}, "values": {"net_doping_per_cm3": [1e+18, 1e+19, 1e+20, 1e+21], "seebeck_coefficient_microvolt_per_K": {"300 K": [684, 486, 289, 107], "600 K": [764, 566, 368, 179], "900 K": [810, 612, 414, 220]}, "seebeck_coefficient_with_scattering_by_density_of_states_microvolt_per_K": {"300 K": [644, 447, 255, 81], "600 K": [719, 521, 323, 130], "900 K": [762, 564, 366, 172]}, "seebeck_coefficient_by_axis_microvolt_per_K": {"a": {"300 K": [686, 488, 290, 106], "600 K": [758, 560, 362, 170], "900 K": [800, 602, 404, 209]}, "c": {"300 K": [617, 419, 227, 197], "600 K": [909, 711, 518, 344], "900 K": [932, 733, 534, 329]}}, "conductivity_over_relaxation_time_1e18_per_ohm_m_s": {"300 K": [0.0099, 0.099, 0.99, 9.6], "600 K": [0.0092, 0.092, 0.92, 8.8], "900 K": [0.0081, 0.081, 0.81, 7.7]}, "conductivity_over_relaxation_time_by_axis_1e18_per_ohm_m_s": {"a": {"300 K": [0.014, 0.14, 1.4, 14], "600 K": [0.013, 0.13, 1.3, 12], "900 K": [0.011, 0.11, 1.1, 10]}, "c": {"300 K": [0.00085, 0.0084, 0.075, 0.38], "600 K": [0.0011, 0.011, 0.11, 1.4], "900 K": [0.0019, 0.019, 0.19, 2.2]}}, "fermi_level_below_the_valence_band_top_eV": {"300 K": [-0.14, -0.08, -0.02, 0.08], "600 K": [-0.34, -0.22, -0.09, 0.05], "900 K": [-0.55, -0.38, -0.2, 0.0]}, "conductivity_mass_in_electron_masses": {"300 K": [2.9, 2.9, 2.9, 3.0], "600 K": [3.1, 3.1, 3.1, 3.2], "900 K": [3.5, 3.5, 3.5, 3.7]}, "seebeck_mass_in_electron_masses": {"300 K": [4.4, 4.4, 4.3, 3.9], "600 K": [4.1, 4.1, 4.1, 4.0], "900 K": [3.9, 3.9, 3.9, 3.8]}, "highest_power_factor_over_relaxation_time_1e10_W_per_m_K2_s": {"300 K": 12, "600 K": 28, "900 K": 37}, "doping_at_that_power_factor_per_cm3": {"300 K": 5e+20, "600 K": 1e+21, "900 K": 1e+21}, "seebeck_coefficient_at_that_power_factor_microvolt_per_K": {"300 K": 160, "600 K": 179, "900 K": 220}, "gap_of_these_bands_eV": 2.59}, "ground_state": {"method": "r²SCAN", "program": "our DFT code", "energy_above_hull_meV_per_atom": 32, "magnetic_order_without_4f_moments": "none"}, "notes_on_the_results": {"notes": ["The bands have a gap of 2.59 eV, against a gap of 2.62 eV without spin–orbit coupling. The 4f electrons of Nd are held in the core. That leaves out their moments, which would scatter the carriers, and their levels, which may lie in the gap and trap them.", "Within 0.3 eV of their top, the valence bands have maxima at M (one valley, shared by 2 bands), at a point near k = (0.17, 0.17, 0) (4 valleys, 0.19 eV lower) and at Γ (one valley, 0.30 eV lower). Here k is in the reciprocal axes of the conventional cell. Valleys with a barrier of under 15 meV between them count as one.", "The values without an axis are for grains of all orientations side by side. It can conduct under 5% as well along c as it does at best, so the coefficient there is of little use.", "The highest power factor is sought among the dopings of 10¹⁷ to 10²¹ per cm³ that give the coefficient the carriers' own sign, and leave the Fermi level within 0.5 eV of the gap. At 600 and 900 K it is still rising at one of those limits."]}, "run_times": {"this_property": ["VASP, r²SCAN single point, 2 runs (11 atoms): 68 s (32 k-points, light settings) and 2.1 min (128 k-points) on 4 vCPUs (AMD EPYC).", "VASP, r²SCAN single point with band energies (11 atoms, 50 k-points, bands at 58 k-points): 4.1 min on 4 vCPUs (AMD EPYC).", "VASP, r²SCAN+SOC single point with band energies, 3 runs (11 atoms, 50 k-points): from 12 min (bands at 64 k-points) to 15 min (bands at 109 k-points) on 16 vCPUs (AMD EPYC), summing to 42 min.", "BoltzTraP2, band interpolation and Boltzmann transport (11 atoms, 9 bands, 173 irreducible k-points): 6 s on 4 vCPUs (AMD EPYC).", "BoltzTraP2, band interpolation and search for valleys (11 atoms, 9 bands, 173 irreducible k-points): 3 s on 4 vCPUs (AMD EPYC).", "Together these used 12 vCPU-hours."]}}